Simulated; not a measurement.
{"formula": "GaV4S8", "space_group": "F-43m", "property": "the elastic constants, and the bulk, shear and Young's moduli", "method": {"name": "small strains, starting from the crystal as relaxed in BLYP", "program": "our DFT code", "run_in": "BLYP", "as_run": ["Our DFT code strained the relaxed crystal, in BLYP."], "in_general": "The cell is strained slightly along each independent direction, its atoms are relaxed, and the elastic constants are read from the stresses, in the ground state's own method and magnetic order. The moduli are Hill's means for a dense polycrystal at 0 K. They say how a perfect crystal gives at first, and nothing of when it yields or breaks. Our DFT code, VASP or ABINIT gives the forces and stresses, and our own scripts fit the constants to them. Outside our DFT code they also relax the atoms, and they correct VASP's stress for its cutoff.", "caveats": ["The ground state's runs didn't search the filling of the open d or f shell, so a state of lower energy, perhaps with a gap, may have been missed."]}, "notes": ["Our DFT code strained the relaxed crystal, in BLYP."], "structure": {"cell": {"a": 9.961}, "sites": [["Ga", "4a", 0, 0, 0], ["V", "16e", 0.3931, 0.3931, 0.3931], ["S", "16e", 0.136, 0.136, 0.136], ["S", "16e", 0.6254, 0.6254, 0.6254]], "relaxed_in": "BLYP", "starting_structure": "a measured one from the Crystallography Open Database"}, "values": {"bulk_modulus_in_GPa": 58, "shear_modulus_in_GPa": 39, "Young's_modulus_in_GPa": 96}, "notes_on_the_results": {"notes": ["Elastic constants in GPa (atoms relaxed under strains of about 2%): C₁₁ = 99.9, C₁₂ = 36.7, C₄₄ = 45.4.", "A polycrystal, by Hill's mean: bulk modulus 57.8 GPa, shear modulus 39.3 GPa, Young's modulus 96.1 GPa, Poisson's ratio 0.22."]}, "run_times": {"this_calculation": ["Our DFT code, BLYP relaxation in a fixed cell for the elastic constants, 3 runs (13 atoms, 10×10×10 k-mesh, spin-polarised): from 37 s (1 step) to 9.6 min (7 steps) on 16 vCPUs (Intel Xeon), summing to 19 min."]}}